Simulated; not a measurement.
{"formula": "SrCa2PbCl8", "space_group": "P2/m", "property": "effective masses", "method": {"name": "r²SCAN+rVV10 without spin–orbit coupling or phonons, as the bare bands' conductivity masses, averaged over each edge's carriers at 300 K", "program": "The DFT code and BoltzTraP2 26.3.1", "known_error": "Without spin–orbit coupling, masses in compounds of Tl, Pb, Bi, Po or At can be far off, and in our tests on two lead chalcogenides were about four times the measured ones or more."}, "notes": ["A carrier's mass is the harmonic mean over directions.", "The distance to the next band is the least at one k-point, among the states within 0.1 eV of the edge.", "Spin–orbit coupling on its heavy atoms can change the masses markedly.", "Coordinates of k are in the reciprocal axes of the conventional cell.", "The remaining notes are on the crystal's structure and ground state.", "Without spin–orbit coupling, the gap in r²SCAN+rVV10 of a halide of Tl or Pb is typically about 10% too narrow.", "With spin–orbit coupling a gap in r²SCAN+rVV10 is usually too narrow, so it needn't be nearer the real one than the gap without."], "structure": {"cell": {"a": 6.342, "b": 8.51, "c": 6.564, "beta": 90.19}, "sites": [["Sr", "1a", 0, 0, 0], ["Ca", "2l", 0.5, 0.2501, 0.5], ["Pb", "1b", 0, 0.5, 0], ["Cl", "2m", 0.2678, 0, 0.6449], ["Cl", "2n", 0.2666, 0.5, 0.6432], ["Cl", "4o", 0.2551, 0.2494, 0.1589]], "relaxed_in": "r²SCAN+rVV10", "starting_structure": "a calculated one from the Alexandria database"}, "values": {"electron_mass_mₑ": 1.3, "electron_masses_by_direction_mₑ": {"at 3° from [10−1]": 0.49, "at 5° from [101]": 6.3, "along b": 8.7}, "electron_density_of_states_mass_mₑ": 2.8, "effective_density_of_conduction_states_at_300_K_per_cm3": 1.2e+20, "conduction_bottom_at": "zone-boundary point k = (0, 0, 0.5)", "distance_to_the_next_conduction_band_eV": 0.12, "hole_mass_mₑ": 1.4, "hole_masses_by_direction_mₑ": {"at 10° from [10−1]": 0.75, "along b": 1.9, "at 12° from [101]": 4.0}, "hole_density_of_states_mass_mₑ": 1.7, "effective_density_of_valence_states_at_300_K_per_cm3": 5.3e+19, "valence_top_at": "zone-boundary point k = (0.5, 0.5, 0)", "distance_to_the_next_valence_band_eV": 0.72}, "ground_state": {"method": "r²SCAN+rVV10", "program": "dft", "energy_above_hull_meV_per_atom": 48, "magnetic_order": "none"}, "run_times": {"this_property": ["r²SCAN+rVV10 single point with band energies, 6 runs (12 atoms, 36 k-points): from 8 s (bands at 287 k-points) to 23 s (bands at 320 k-points) on 16 vCPUs, summing to 88 s.", "BoltzTraP2, band interpolation and Boltzmann transport (12 atoms, 4 bands, 599 irreducible k-points): 15 s on 4 vCPUs (Intel Xeon).", "Together these used 24 vCPU-minutes."]}}